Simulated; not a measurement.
{"formula": "MgBe2N2", "space_group": "P-3m1", "property": "Seebeck coefficient against doping and temperature", "of": {"carriers": "holes"}, "method": {"name": "Boltzmann equation at a constant relaxation time, on HSE06's bands with spin–orbit coupling, as our own script fitted them to its levels and r²SCAN's", "program": "The DFT code and BoltzTraP2 26.3.1", "known_error": "In our only tests with gaps over 1 eV in r²SCAN, on three oxides and TiCoSb, whose gaps reach 2.2 eV, it fell short of all 14 measured coefficients, typically by a third."}, "notes": ["BoltzTraP2 interpolated the bands from 329 k-points that symmetry leaves distinct, and misses further points near the edges by about 1 meV.", "Each mass is that of one parabolic band with as many holes and the same conductivity or Seebeck coefficient.", "The values without an axis are for grains of all orientations side by side.", "While one sign of carrier conducts, the coefficient depends on how the relaxation time changes with energy, and not on its length. The second set of values has scattering in proportion to the density of states, which in doped crystals missed measurements by more, nearly always falling short, and sometimes had the wrong sign.", "Doping only moves the Fermi level in the static crystal's bands, which is crude at 10²¹ per cm³. Phonon drag and polarons are left out, and whether the crystal can be so doped or so heated isn't calculated.", "The remaining notes are on the crystal's structure and ground state.", "The gap in r²SCAN is typically 20 to 30% too narrow, by our tests."], "caution": "Some of these results are doubtful; see the notes after them.", "values": {"net_doping_per_cm3": [1e+18, 1e+19, 1e+20, 1e+21], "seebeck_coefficient_microvolt_per_K": {"300 K": [597, 400, 210, 63], "600 K": [688, 490, 294, 123], "900 K": [746, 548, 351, 171]}, "seebeck_coefficient_with_scattering_by_density_of_states_microvolt_per_K": {"300 K": [534, 339, 164, 35], "600 K": [632, 434, 241, 73], "900 K": [684, 486, 290, 112]}, "seebeck_coefficient_by_axis_microvolt_per_K": {"a": {"300 K": [600, 402, 212, 65], "600 K": [689, 491, 295, 122], "900 K": [744, 546, 349, 167]}, "c": {"300 K": [585, 388, 198, 54], "600 K": [678, 480, 286, 129], "900 K": [754, 556, 361, 196]}}, "conductivity_over_relaxation_time_1e18_per_ohm_m_s": {"300 K": [0.022, 0.22, 2.2, 23], "600 K": [0.022, 0.22, 2.2, 22], "900 K": [0.022, 0.22, 2.2, 21]}, "conductivity_over_relaxation_time_by_axis_1e18_per_ohm_m_s": {"a": {"300 K": [0.028, 0.28, 2.8, 29], "600 K": [0.029, 0.29, 2.9, 28], "900 K": [0.028, 0.28, 2.8, 27]}, "c": {"300 K": [0.01, 0.1, 1.0, 8.7], "600 K": [0.0096, 0.096, 0.94, 8.5], "900 K": [0.0093, 0.092, 0.92, 9.0]}}, "fermi_level_below_the_valence_band_top_eV": {"300 K": [-0.11, -0.05, 0.02, 0.17], "600 K": [-0.27, -0.16, -0.03, 0.15], "900 K": [-0.47, -0.29, -0.1, 0.12]}, "conductivity_mass_in_electron_masses": {"300 K": [1.3, 1.3, 1.3, 1.3], "600 K": [1.3, 1.3, 1.3, 1.3], "900 K": [1.3, 1.3, 1.3, 1.3]}, "seebeck_mass_in_electron_masses": {"300 K": [2.2, 2.2, 2.3, 2.2], "600 K": [2.2, 2.3, 2.3, 2.3], "900 K": [2.4, 2.4, 2.4, 2.5]}, "highest_power_factor_over_relaxation_time_1e10_W_per_m_K2_s": {"300 K": 11, "600 K": 33, "900 K": 61}, "doping_at_that_power_factor_per_cm3": {"300 K": 3e+20, "600 K": 1e+21, "900 K": 1e+21}, "seebeck_coefficient_at_that_power_factor_microvolt_per_K": {"300 K": 129, "600 K": 123, "900 K": 171}, "gap_of_these_bands_eV": 5.39}, "structure": {"cell": {"a": 2.939, "c": 5.06}, "sites": [["Mg", "1a", 0, 0, 0], ["Be", "2d", "1/3", "2/3", 0.3721], ["N", "2d", "1/3", "2/3", 0.7226]], "relaxed_in": "r²SCAN", "starting_structure": "a measured one from the Crystallography Open Database"}, "ground_state": {"method": "r²SCAN", "program": "dft", "energy_above_hull_meV_per_atom": 0, "magnetic_order": "none"}, "notes_on_the_results": {"notes": ["The bands are r²SCAN's, corrected by a fit to HSE06's own levels at 76 k-points. Near the edges the fit misses a point that is left out of it by about 1 meV, on average.", "The bands have a gap of 5.39 eV, against a gap of 4.77 eV in r²SCAN with spin–orbit coupling.", "Within 0.3 eV of their top, the valence bands have maxima at Γ (one valley, shared by 2 bands).", "The highest power factor is sought among the dopings of 10¹⁷ to 10²¹ per cm³ that give the coefficient the carriers' own sign, and leave the Fermi level within 0.5 eV of the gap. At 600 and 900 K it is still rising at one of those limits."]}, "run_times": {"this_property": ["r²SCAN+SOC single point with band energies, 4 runs (5 atoms, 320 k-points): from 6 s (bands at 9 k-points) to 10 s (bands at 147 k-points) on 4 vCPUs, summing to 33 s.", "r²SCAN+SOC single point with band energies (5 atoms, 320 k-points, bands at 167 k-points): 9 s on 16 vCPUs (AMD EPYC).", "Gaussian-process model of a hybrid's correction to the bands, 3 runs: 1 to 2 s each on 4 vCPUs (AMD EPYC), summing to 4 s.", "HSE06+SOC single point with band energies, 2 runs (5 atoms, 196 k-points, light settings): 19 s (bands at 28 k-points) and 20 s (bands at 20 k-points) on 16 vCPUs (AMD EPYC).", "BoltzTraP2, band interpolation and Boltzmann transport (5 atoms, 4 bands, 329 irreducible k-points): 13 s on 4 vCPUs (AMD EPYC).", "BoltzTraP2, band interpolation and search for valleys (5 atoms, 4 bands, 329 irreducible k-points): 12 s on 4 vCPUs (AMD EPYC).", "Together these used 17 vCPU-minutes."]}}